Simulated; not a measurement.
{"formula": "Co13Zn3", "space_group": "Amm2", "property": "plasma frequency and Fermi velocity", "method": {"name": "r²SCAN", "program": "The DFT code and BoltzTraP2 26.3.1", "known_error": "In our tests on 28 metals, its plasma frequencies missed the measured ones by 13% in the median and were mostly too high, most of all in the magnets Fe and FeSn, at 1.7 and 2.6 times the measured."}, "notes": ["BoltzTraP2 interpolated the bands from 8993 irreducible k-points. The sums over the Fermi surface are at 300 K, without spin–orbit coupling. The plasma frequency is Drude's, unscreened. All electrons are taken to have one mean free path λ, which isn't calculated. Correlations that make electrons heavier are left out.", "These are the figures of the magnetic order that is given, and can change much with that order.", "The remaining notes are on the crystal's structure and ground state.", "r²SCAN puts the magnetic metals Cr, Fe and Co too low in energy beside many of their compounds, so one that has been made can seem unstable, most of all where that element is among its competing phases.", "r²SCAN can give a metal moments that are too large, or that the real one lacks, and can choose the wrong order."], "caution": "The crystal's structure or ground state is in some doubt; see the notes after the results.", "values": {"plasma_frequency_eV": 5.55, "rms_fermi_velocity_1e5_m_per_s": 4.33, "resistivity_times_mean_free_path_1e-16_ohm_m2": 11.4, "lowest_plasma_frequency_eV": 5.48, "highest_plasma_frequency_eV": 5.62, "resistivity_times_mean_free_path_along_best_axis_1e-16_ohm_m2": 9.67, "resistivity_times_mean_free_path_along_worst_axis_1e-16_ohm_m2": 13.1, "spin_polarisation_of_current_percent": 86}, "structure": {"cell": {"a": 5.68, "b": 8.008, "c": 8.011}, "sites": [["Co", "2a", 0, 0, 0.0183], ["Co", "2a", 0, 0, 0.5], ["Co", "2b", 0.5, 0, 0.5016], ["Co", "4c", 0.2482, 0, 0.2623], ["Co", "4d", 0, 0.2415, 0.2595], ["Co", "4e", 0.5, 0.2403, 0.258], ["Co", "8f", 0.2455, 0.2452, 0.5102], ["Zn", "2b", 0.5, 0, 1.0106], ["Zn", "4c", 0.2461, 0, 0.7565]], "relaxed_in": "r²SCAN", "starting_structure": "a calculated one from the Alexandria database"}, "ground_state": {"method": "r²SCAN", "program": "dft", "energy_above_hull_meV_per_atom": 31, "magnetic_order": "ferromagnetic"}, "notes_on_the_results": {"notes": ["The plasma frequency is 5.62 eV along a, 5.55 along c and 5.48 along b, with a root mean square of 5.55.", "The resistivity times λ is 9.67 × 10⁻¹⁶ Ω m² along a, 11.9 along c and 13.1 along b, with a harmonic mean of 11.4.", "The mean plasma frequency is 5.35 eV for the majority spin and 1.46 eV for the minority spin, which add in squares. In these sums the two spins have 0.13 and 0.58 states per eV and atom, with root-mean-square velocities of 9.76 and 1.27 × 10⁵ m/s. With one relaxation time, the current's spin polarisation is 86%, in favour of the majority spin.", "The remaining notes are on the crystal's structure and ground state.", "The crystal's relaxation moved far from the starting structure."]}, "run_times": {"this_property": ["r²SCAN single point with band energies, 63 runs (16 atoms, 432 k-points, spin-polarised): from 78 s (bands at 247 k-points) to 4.1 min (bands at 281 k-points) on 16 vCPUs, summing to 2.7 h.", "BoltzTraP2, band interpolation and Boltzmann transport, 4 runs (16 atoms, 24 bands): from 36 s (479 irreducible k-points) to 49 s (185 irreducible k-points) on 4 vCPUs (AMD EPYC), summing to 2.7 min.", "BoltzTraP2, band interpolation and Boltzmann transport, 2 runs (16 atoms, 24 bands): 71 s (3,276 irreducible k-points) and 5.3 min (8,993 irreducible k-points) on 32 vCPUs (Intel Xeon).", "Together these used 47 vCPU-hours."]}}